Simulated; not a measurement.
{"series": "interstitial H in a stack of Si on Si₀.₇₅Ge₀.₂₅(001), by its depth at interface 1, the (001) interface of Si₀.₇₅Ge₀.₂₅ under Si", "what_changes": "its depth, and with it the local bonds and strain, and the potential of any built-in field, which in a glass is an accident of this small cell", "about": "These values are gathered from the members' own records, and the series may have further members that aren't given here. A pair of members is compared in the methods that have both. The methods disagree on it if two put it in opposite orders, each by more than any stated margin, and it's otherwise too close to tell if one is within that margin. Signs are counted likewise. A percentage is null where the mean size is within the margin. Agreement between methods doesn't show that they're right.", "quantities": [{"quantity": "the formation energy of charge −1, in eV, with atoms exchanged with their elements and the Fermi level at the valence edge of Si₀.₇₅Ge₀.₂₅", "methods_and_checks": ["Plane-wave PAW DFT, with waves that fade out about a cutoff of 510 eV and end at 561, the one k-point (¼, ¼, ¼) and 0.01 eV of Gaussian smearing. The meta-GGA r²SCAN and the screened hybrid HSE06 each relaxed all the atoms, at a fixed lattice. Each cell is a periodic stack of 200 to 350 atoms or so, and a charge's images are corrected for in a model of layered dielectrics. Each charge has the lowest form that a search found near that site with the charge kept at the defect. Where a level lies outside the stack's gap, one of its charges is only metastable, and may lie several eV over a form that gives its carrier to the bands. A layer's band edges are calculated apart, in the same functional on a k-mesh, and lined up by the potential at its inner atoms. They are the bulk material's, and lack a thin layer's confinement, though a monolayer's are those of the lone sheet. A crystal's have r²SCAN's shift from spin–orbit coupling, which nothing else has, and a glass's lie in the tails of its bands. Against 10 measured levels of dangling bonds at Si and SiC under SiO₂, HSE06 was 0.58 eV off on average (28% of the gap). That failed our check, as it did no better between like cases than predicting no change. On Si its +1/0 levels were on average 0.31 eV too low (28%), and its 0/−1 levels 0.13 eV too high (12%). On SiC those of a C adatom over a second-layer C, which may not be the measured centre, were 2.01 eV too high (62%). Against 46 measured levels of main-group defects in bulk crystals, placed in the middle of such stacks' channels, HSE06 gave a value for 43, and was 0.13 eV off on average (7% of the gap). That missed our marks, but beat predicting no change between like cases. Against 24 measured levels of transition metals placed likewise, HSE06 was 0.18 eV off on average (13% of the gap). That passed our check. Against 7 measured valence offsets of heterojunctions, HSE06 was 0.12 eV off on average (23% of their size). That missed our marks, but beat predicting no change between like cases. HSE06's isotropic hyperfine couplings were a median of 22% from 9 measured ones. That missed our marks, but beat predicting no change between like cases."], "members": [{"member": "7.7 Å into the Si₀.₇₅Ge₀.₂₅ from interface 2, the (001) interface of Si under Si₀.₇₅Ge₀.₂₅ (started beside Si66)", "HSE06": 2.05, "HISS": 2.39, "r²SCAN": 1.82}, {"member": "3.6 Å into the Si₀.₇₅Ge₀.₂₅ from interface 1, the (001) interface of Si₀.₇₅Ge₀.₂₅ under Si (started beside Si97)", "HSE06": 2.06, "HISS": 2.4, "r²SCAN": 1.82}, {"member": "2.2 Å into the Si₀.₇₅Ge₀.₂₅ from interface 1, the (001) interface of Si₀.₇₅Ge₀.₂₅ under Si (started beside Si117)", "HSE06": 2.17, "HISS": 2.52, "r²SCAN": 1.95}, {"member": "1.9 Å into the Si from interface 1, the (001) interface of Si₀.₇₅Ge₀.₂₅ under Si (started beside Si125)", "HSE06": 2.18, "HISS": 2.52, "r²SCAN": 1.95}, {"member": "4.6 Å into the Si from interface 1, the (001) interface of Si₀.₇₅Ge₀.₂₅ under Si (started beside Si145)", "HSE06": 2.2, "HISS": 2.54, "r²SCAN": 1.96}, {"member": "7.3 Å into the Si from interface 1, the (001) interface of Si₀.₇₅Ge₀.₂₅ under Si (started beside Si180)", "HSE06": 2.2, "HISS": 2.54, "r²SCAN": 1.96}], "agreement": {"margin": 0.05, "all methods": {"on_each_member's_sign": {"agree": 6, "disagree": 0}, "on_each_pair's_order": {"agree": 8, "disagree": 0, "too_close_to_tell": 7}}, "HISS against HSE06": {"on_each_member's_sign": {"agree": 6, "disagree": 0}, "on_each_pair's_order": {"agree": 8, "disagree": 0, "too_close_to_tell": 7}, "mean_difference": 0.342, "mean_absolute_difference_as_percent_of_the_mean_size": 15.9, "mean_absolute_difference_in_changes_between_members_as_percent_of_their_mean_size": 4.2}, "r²SCAN against HSE06": {"on_each_member's_sign": {"agree": 6, "disagree": 0}, "on_each_pair's_order": {"agree": 8, "disagree": 0, "too_close_to_tell": 7}, "mean_difference": -0.233, "mean_absolute_difference_as_percent_of_the_mean_size": 10.9, "mean_absolute_difference_in_changes_between_members_as_percent_of_their_mean_size": 11.9}}}, {"quantity": "the level 0/−1, in eV over the valence edge of Si₀.₇₅Ge₀.₂₅", "methods_and_checks": ["Plane-wave PAW DFT, with waves that fade out about a cutoff of 510 eV and end at 561, the one k-point (¼, ¼, ¼) and 0.01 eV of Gaussian smearing. The meta-GGA r²SCAN and the screened hybrid HSE06 each relaxed all the atoms, at a fixed lattice. Each cell is a periodic stack of 200 to 350 atoms or so, and a charge's images are corrected for in a model of layered dielectrics. Each charge has the lowest form that a search found near that site with the charge kept at the defect. Where a level lies outside the stack's gap, one of its charges is only metastable, and may lie several eV over a form that gives its carrier to the bands. A layer's band edges are calculated apart, in the same functional on a k-mesh, and lined up by the potential at its inner atoms. They are the bulk material's, and lack a thin layer's confinement, though a monolayer's are those of the lone sheet. A crystal's have r²SCAN's shift from spin–orbit coupling, which nothing else has, and a glass's lie in the tails of its bands. Against 10 measured levels of dangling bonds at Si and SiC under SiO₂, HSE06 was 0.58 eV off on average (28% of the gap). That failed our check, as it did no better between like cases than predicting no change. On Si its +1/0 levels were on average 0.31 eV too low (28%), and its 0/−1 levels 0.13 eV too high (12%). On SiC those of a C adatom over a second-layer C, which may not be the measured centre, were 2.01 eV too high (62%). Against 46 measured levels of main-group defects in bulk crystals, placed in the middle of such stacks' channels, HSE06 gave a value for 43, and was 0.13 eV off on average (7% of the gap). That missed our marks, but beat predicting no change between like cases. Against 24 measured levels of transition metals placed likewise, HSE06 was 0.18 eV off on average (13% of the gap). That passed our check. Against 7 measured valence offsets of heterojunctions, HSE06 was 0.12 eV off on average (23% of their size). That missed our marks, but beat predicting no change between like cases. HSE06's isotropic hyperfine couplings were a median of 22% from 9 measured ones. That missed our marks, but beat predicting no change between like cases."], "members": [{"member": "in charge 0, 8.2 Å into the Si₀.₇₅Ge₀.₂₅ from interface 1, the (001) interface of Si₀.₇₅Ge₀.₂₅ under Si; in charge −1, 7.7 Å into the Si₀.₇₅Ge₀.₂₅ from interface 2, the (001) interface of Si under Si₀.₇₅Ge₀.₂₅ (started beside Si66)", "note": "In HSE06 these two charges are never the lowest together.", "HSE06": 0.3, "HISS": 0.55, "TASK": 0.23, "r²SCAN": 0.17}, {"member": "in charge 0, 4.1 Å into the Si₀.₇₅Ge₀.₂₅ from interface 1, the (001) interface of Si₀.₇₅Ge₀.₂₅ under Si; in charge −1, 3.6 Å into the Si₀.₇₅Ge₀.₂₅ from interface 1, the (001) interface of Si₀.₇₅Ge₀.₂₅ under Si (started beside Si97)", "note": "In HSE06 these two charges are never the lowest together.", "HSE06": 0.34, "HISS": 0.6, "TASK": 0.26, "r²SCAN": 0.2}, {"member": "in charge 0, 2.7 Å into the Si₀.₇₅Ge₀.₂₅ from interface 1, the (001) interface of Si₀.₇₅Ge₀.₂₅ under Si; in charge −1, 2.2 Å into the Si₀.₇₅Ge₀.₂₅ from interface 1, the (001) interface of Si₀.₇₅Ge₀.₂₅ under Si (started beside Si117)", "note": "In HSE06 these two charges are never the lowest together.", "HSE06": 0.43, "HISS": 0.7, "TASK": 0.41, "r²SCAN": 0.31}, {"member": "in charge 0, 1.3 Å into the Si from interface 1, the (001) interface of Si₀.₇₅Ge₀.₂₅ under Si; in charge −1, 1.9 Å into the Si from interface 1, the (001) interface of Si₀.₇₅Ge₀.₂₅ under Si (started beside Si125)", "note": "In HSE06 these two charges are never the lowest together.", "HSE06": 0.46, "HISS": 0.73, "TASK": 0.42, "r²SCAN": 0.33}, {"member": "in charge 0, 4.1 Å into the Si from interface 1, the (001) interface of Si₀.₇₅Ge₀.₂₅ under Si; in charge −1, 4.6 Å into the Si from interface 1, the (001) interface of Si₀.₇₅Ge₀.₂₅ under Si (started beside Si145)", "note": "In HSE06 these two charges are never the lowest together.", "HSE06": 0.47, "HISS": 0.74, "TASK": 0.42, "r²SCAN": 0.34}, {"member": "in charge 0, 6.8 Å into the Si from interface 1, the (001) interface of Si₀.₇₅Ge₀.₂₅ under Si; in charge −1, 7.3 Å into the Si from interface 1, the (001) interface of Si₀.₇₅Ge₀.₂₅ under Si (started beside Si180)", "note": "In HSE06 these two charges are never the lowest together.", "HSE06": 0.46, "HISS": 0.72, "TASK": 0.41, "r²SCAN": 0.33}], "agreement": {"margin": 0.05, "HISS against HSE06": {"on_each_member's_sign": {"agree": 6, "disagree": 0}, "on_each_pair's_order": {"agree": 8, "disagree": 0, "too_close_to_tell": 7}, "mean_difference": 0.263, "mean_absolute_difference_as_percent_of_the_mean_size": 64.2, "mean_absolute_difference_in_changes_between_members_as_percent_of_their_mean_size": 11.3}, "TASK against HSE06": {"on_each_member's_sign": {"agree": 6, "disagree": 0}, "on_each_pair's_order": {"agree": 8, "disagree": 0, "too_close_to_tell": 7}, "mean_difference": -0.0517, "mean_absolute_difference_as_percent_of_the_mean_size": 12.6, "mean_absolute_difference_in_changes_between_members_as_percent_of_their_mean_size": 31.5}, "r²SCAN against HSE06": {"on_each_member's_sign": {"agree": 6, "disagree": 0}, "on_each_pair's_order": {"agree": 8, "disagree": 0, "too_close_to_tell": 7}, "mean_difference": -0.13, "mean_absolute_difference_as_percent_of_the_mean_size": 31.7, "mean_absolute_difference_in_changes_between_members_as_percent_of_their_mean_size": 8.1}}}, {"quantity": "the level +1/−1, in eV over the valence edge of Si₀.₇₅Ge₀.₂₅", "methods_and_checks": ["Plane-wave PAW DFT, with waves that fade out about a cutoff of 510 eV and end at 561, the one k-point (¼, ¼, ¼) and 0.01 eV of Gaussian smearing. The meta-GGA r²SCAN and the screened hybrid HSE06 each relaxed all the atoms, at a fixed lattice. Each cell is a periodic stack of 200 to 350 atoms or so, and a charge's images are corrected for in a model of layered dielectrics. Each charge has the lowest form that a search found near that site with the charge kept at the defect. Where a level lies outside the stack's gap, one of its charges is only metastable, and may lie several eV over a form that gives its carrier to the bands. A layer's band edges are calculated apart, in the same functional on a k-mesh, and lined up by the potential at its inner atoms. They are the bulk material's, and lack a thin layer's confinement, though a monolayer's are those of the lone sheet. A crystal's have r²SCAN's shift from spin–orbit coupling, which nothing else has, and a glass's lie in the tails of its bands. Against 10 measured levels of dangling bonds at Si and SiC under SiO₂, HSE06 was 0.58 eV off on average (28% of the gap). That failed our check, as it did no better between like cases than predicting no change. On Si its +1/0 levels were on average 0.31 eV too low (28%), and its 0/−1 levels 0.13 eV too high (12%). On SiC those of a C adatom over a second-layer C, which may not be the measured centre, were 2.01 eV too high (62%). Against 46 measured levels of main-group defects in bulk crystals, placed in the middle of such stacks' channels, HSE06 gave a value for 43, and was 0.13 eV off on average (7% of the gap). That missed our marks, but beat predicting no change between like cases. Against 24 measured levels of transition metals placed likewise, HSE06 was 0.18 eV off on average (13% of the gap). That passed our check. Against 7 measured valence offsets of heterojunctions, HSE06 was 0.12 eV off on average (23% of their size). That missed our marks, but beat predicting no change between like cases. HSE06's isotropic hyperfine couplings were a median of 22% from 9 measured ones. That missed our marks, but beat predicting no change between like cases."], "members": [{"member": "in charge +1, 8.2 Å into the Si₀.₇₅Ge₀.₂₅ from interface 1, the (001) interface of Si₀.₇₅Ge₀.₂₅ under Si; in charge −1, 7.7 Å into the Si₀.₇₅Ge₀.₂₅ from interface 2, the (001) interface of Si under Si₀.₇₅Ge₀.₂₅ (started beside Si66)", "HSE06": 0.53, "HISS": 0.77, "TASK": 0.41, "r²SCAN": 0.32}, {"member": "in charge +1, 4.1 Å into the Si₀.₇₅Ge₀.₂₅ from interface 1, the (001) interface of Si₀.₇₅Ge₀.₂₅ under Si; in charge −1, 3.6 Å into the Si₀.₇₅Ge₀.₂₅ from interface 1, the (001) interface of Si₀.₇₅Ge₀.₂₅ under Si (started beside Si97)", "HSE06": 0.53, "HISS": 0.77, "TASK": 0.4, "r²SCAN": 0.31}, {"member": "in charge +1, 2.7 Å into the Si₀.₇₅Ge₀.₂₅ from interface 1, the (001) interface of Si₀.₇₅Ge₀.₂₅ under Si; in charge −1, 2.2 Å into the Si₀.₇₅Ge₀.₂₅ from interface 1, the (001) interface of Si₀.₇₅Ge₀.₂₅ under Si (started beside Si117)", "HSE06": 0.58, "HISS": 0.83, "TASK": 0.48, "r²SCAN": 0.37}, {"member": "in charge +1, 1.3 Å into the Si from interface 1, the (001) interface of Si₀.₇₅Ge₀.₂₅ under Si; in charge −1, 1.9 Å into the Si from interface 1, the (001) interface of Si₀.₇₅Ge₀.₂₅ under Si (started beside Si125)", "HSE06": 0.58, "HISS": 0.83, "TASK": 0.47, "r²SCAN": 0.37}, {"member": "in charge +1, 4.0 Å into the Si from interface 1, the (001) interface of Si₀.₇₅Ge₀.₂₅ under Si; in charge −1, 4.6 Å into the Si from interface 1, the (001) interface of Si₀.₇₅Ge₀.₂₅ under Si (started beside Si145)", "HSE06": 0.58, "HISS": 0.83, "TASK": 0.47, "r²SCAN": 0.37}, {"member": "in charge +1, 5.4 Å into the Si from interface 1, the (001) interface of Si₀.₇₅Ge₀.₂₅ under Si; in charge −1, 7.3 Å into the Si from interface 1, the (001) interface of Si₀.₇₅Ge₀.₂₅ under Si (started beside Si180)", "HSE06": 0.58, "HISS": 0.83, "TASK": 0.47, "r²SCAN": 0.37}], "agreement": {"margin": 0.05, "HISS against HSE06": {"on_each_member's_sign": {"agree": 6, "disagree": 0}, "on_each_pair's_order": {"agree": 0, "disagree": 0, "too_close_to_tell": 15}, "mean_difference": 0.247, "mean_absolute_difference_as_percent_of_the_mean_size": 43.8, "mean_absolute_difference_in_changes_between_members_as_percent_of_their_mean_size": null}, "TASK against HSE06": {"on_each_member's_sign": {"agree": 6, "disagree": 0}, "on_each_pair's_order": {"agree": 0, "disagree": 0, "too_close_to_tell": 15}, "mean_difference": -0.113, "mean_absolute_difference_as_percent_of_the_mean_size": 20.1, "mean_absolute_difference_in_changes_between_members_as_percent_of_their_mean_size": null}, "r²SCAN against HSE06": {"on_each_member's_sign": {"agree": 6, "disagree": 0}, "on_each_pair's_order": {"agree": 0, "disagree": 0, "too_close_to_tell": 15}, "mean_difference": -0.212, "mean_absolute_difference_as_percent_of_the_mean_size": 37.6, "mean_absolute_difference_in_changes_between_members_as_percent_of_their_mean_size": null}}}, {"quantity": "the formation energy of charge 0, in eV, with atoms exchanged with their elements", "methods_and_checks": ["Plane-wave PAW DFT, with waves that fade out about a cutoff of 510 eV and end at 561, the one k-point (¼, ¼, ¼) and 0.01 eV of Gaussian smearing. The meta-GGA r²SCAN and the screened hybrid HSE06 each relaxed all the atoms, at a fixed lattice. Each cell is a periodic stack of 200 to 350 atoms or so, and a charge's images are corrected for in a model of layered dielectrics. Each charge has the lowest form that a search found near that site with the charge kept at the defect. Where a level lies outside the stack's gap, one of its charges is only metastable, and may lie several eV over a form that gives its carrier to the bands. A layer's band edges are calculated apart, in the same functional on a k-mesh, and lined up by the potential at its inner atoms. They are the bulk material's, and lack a thin layer's confinement, though a monolayer's are those of the lone sheet. A crystal's have r²SCAN's shift from spin–orbit coupling, which nothing else has, and a glass's lie in the tails of its bands. Against 10 measured levels of dangling bonds at Si and SiC under SiO₂, HSE06 was 0.58 eV off on average (28% of the gap). That failed our check, as it did no better between like cases than predicting no change. On Si its +1/0 levels were on average 0.31 eV too low (28%), and its 0/−1 levels 0.13 eV too high (12%). On SiC those of a C adatom over a second-layer C, which may not be the measured centre, were 2.01 eV too high (62%). Against 46 measured levels of main-group defects in bulk crystals, placed in the middle of such stacks' channels, HSE06 gave a value for 43, and was 0.13 eV off on average (7% of the gap). That missed our marks, but beat predicting no change between like cases. Against 24 measured levels of transition metals placed likewise, HSE06 was 0.18 eV off on average (13% of the gap). That passed our check. Against 7 measured valence offsets of heterojunctions, HSE06 was 0.12 eV off on average (23% of their size). That missed our marks, but beat predicting no change between like cases. HSE06's isotropic hyperfine couplings were a median of 22% from 9 measured ones. That missed our marks, but beat predicting no change between like cases."], "members": [{"member": "8.2 Å into the Si₀.₇₅Ge₀.₂₅ from interface 1, the (001) interface of Si₀.₇₅Ge₀.₂₅ under Si (started beside Si66)", "HSE06": 1.76, "HISS": 1.83, "r²SCAN": 1.65}, {"member": "4.1 Å into the Si₀.₇₅Ge₀.₂₅ from interface 1, the (001) interface of Si₀.₇₅Ge₀.₂₅ under Si (started beside Si97)", "HSE06": 1.73, "HISS": 1.8, "r²SCAN": 1.62}, {"member": "2.7 Å into the Si₀.₇₅Ge₀.₂₅ from interface 1, the (001) interface of Si₀.₇₅Ge₀.₂₅ under Si (started beside Si117)", "HSE06": 1.74, "HISS": 1.82, "r²SCAN": 1.64}, {"member": "1.3 Å into the Si from interface 1, the (001) interface of Si₀.₇₅Ge₀.₂₅ under Si (started beside Si125)", "HSE06": 1.71, "HISS": 1.79, "r²SCAN": 1.61}, {"member": "4.1 Å into the Si from interface 1, the (001) interface of Si₀.₇₅Ge₀.₂₅ under Si (started beside Si145)", "HSE06": 1.72, "HISS": 1.8, "r²SCAN": 1.62}, {"member": "6.8 Å into the Si from interface 1, the (001) interface of Si₀.₇₅Ge₀.₂₅ under Si (started beside Si180)", "HSE06": 1.74, "HISS": 1.81, "r²SCAN": 1.63}], "agreement": {"margin": 0.05, "all methods": {"on_each_member's_sign": {"agree": 6, "disagree": 0}, "on_each_pair's_order": {"agree": 0, "disagree": 0, "too_close_to_tell": 15}}, "HISS against HSE06": {"on_each_member's_sign": {"agree": 6, "disagree": 0}, "on_each_pair's_order": {"agree": 0, "disagree": 0, "too_close_to_tell": 15}, "mean_difference": 0.075, "mean_absolute_difference_as_percent_of_the_mean_size": 4.3, "mean_absolute_difference_in_changes_between_members_as_percent_of_their_mean_size": null}, "r²SCAN against HSE06": {"on_each_member's_sign": {"agree": 6, "disagree": 0}, "on_each_pair's_order": {"agree": 0, "disagree": 0, "too_close_to_tell": 15}, "mean_difference": -0.105, "mean_absolute_difference_as_percent_of_the_mean_size": 6.1, "mean_absolute_difference_in_changes_between_members_as_percent_of_their_mean_size": null}}}, {"quantity": "the level +1/0, in eV over the valence edge of Si₀.₇₅Ge₀.₂₅", "methods_and_checks": ["Plane-wave PAW DFT, with waves that fade out about a cutoff of 510 eV and end at 561, the one k-point (¼, ¼, ¼) and 0.01 eV of Gaussian smearing. The meta-GGA r²SCAN and the screened hybrid HSE06 each relaxed all the atoms, at a fixed lattice. Each cell is a periodic stack of 200 to 350 atoms or so, and a charge's images are corrected for in a model of layered dielectrics. Each charge has the lowest form that a search found near that site with the charge kept at the defect. Where a level lies outside the stack's gap, one of its charges is only metastable, and may lie several eV over a form that gives its carrier to the bands. A layer's band edges are calculated apart, in the same functional on a k-mesh, and lined up by the potential at its inner atoms. They are the bulk material's, and lack a thin layer's confinement, though a monolayer's are those of the lone sheet. A crystal's have r²SCAN's shift from spin–orbit coupling, which nothing else has, and a glass's lie in the tails of its bands. Against 10 measured levels of dangling bonds at Si and SiC under SiO₂, HSE06 was 0.58 eV off on average (28% of the gap). That failed our check, as it did no better between like cases than predicting no change. On Si its +1/0 levels were on average 0.31 eV too low (28%), and its 0/−1 levels 0.13 eV too high (12%). On SiC those of a C adatom over a second-layer C, which may not be the measured centre, were 2.01 eV too high (62%). Against 46 measured levels of main-group defects in bulk crystals, placed in the middle of such stacks' channels, HSE06 gave a value for 43, and was 0.13 eV off on average (7% of the gap). That missed our marks, but beat predicting no change between like cases. Against 24 measured levels of transition metals placed likewise, HSE06 was 0.18 eV off on average (13% of the gap). That passed our check. Against 7 measured valence offsets of heterojunctions, HSE06 was 0.12 eV off on average (23% of their size). That missed our marks, but beat predicting no change between like cases. HSE06's isotropic hyperfine couplings were a median of 22% from 9 measured ones. That missed our marks, but beat predicting no change between like cases."], "members": [{"member": "in charge +1, 8.2 Å into the Si₀.₇₅Ge₀.₂₅ from interface 1, the (001) interface of Si₀.₇₅Ge₀.₂₅ under Si; in charge 0, 8.2 Å into the Si₀.₇₅Ge₀.₂₅ from interface 1, the (001) interface of Si₀.₇₅Ge₀.₂₅ under Si (started beside Si66)", "note": "In HSE06 these two charges are never the lowest together.", "HSE06": 0.75, "HISS": 0.99, "TASK": 0.59, "r²SCAN": 0.46}, {"member": "in charge +1, 4.1 Å into the Si₀.₇₅Ge₀.₂₅ from interface 1, the (001) interface of Si₀.₇₅Ge₀.₂₅ under Si; in charge 0, 4.1 Å into the Si₀.₇₅Ge₀.₂₅ from interface 1, the (001) interface of Si₀.₇₅Ge₀.₂₅ under Si (started beside Si97)", "note": "In HSE06 these two charges are never the lowest together.", "HSE06": 0.72, "HISS": 0.95, "TASK": 0.54, "r²SCAN": 0.42}, {"member": "in charge +1, 2.7 Å into the Si₀.₇₅Ge₀.₂₅ from interface 1, the (001) interface of Si₀.₇₅Ge₀.₂₅ under Si; in charge 0, 2.7 Å into the Si₀.₇₅Ge₀.₂₅ from interface 1, the (001) interface of Si₀.₇₅Ge₀.₂₅ under Si (started beside Si117)", "note": "In HSE06 these two charges are never the lowest together.", "HSE06": 0.73, "HISS": 0.96, "TASK": 0.55, "r²SCAN": 0.43}, {"member": "in charge +1, 1.3 Å into the Si from interface 1, the (001) interface of Si₀.₇₅Ge₀.₂₅ under Si; in charge 0, 1.3 Å into the Si from interface 1, the (001) interface of Si₀.₇₅Ge₀.₂₅ under Si (started beside Si125)", "note": "In HSE06 these two charges are never the lowest together.", "HSE06": 0.7, "HISS": 0.94, "TASK": 0.53, "r²SCAN": 0.41}, {"member": "in charge +1, 4.0 Å into the Si from interface 1, the (001) interface of Si₀.₇₅Ge₀.₂₅ under Si; in charge 0, 4.1 Å into the Si from interface 1, the (001) interface of Si₀.₇₅Ge₀.₂₅ under Si (started beside Si145)", "note": "In HSE06 these two charges are never the lowest together.", "HSE06": 0.69, "HISS": 0.93, "TASK": 0.52, "r²SCAN": 0.39}, {"member": "in charge +1, 5.4 Å into the Si from interface 1, the (001) interface of Si₀.₇₅Ge₀.₂₅ under Si; in charge 0, 6.8 Å into the Si from interface 1, the (001) interface of Si₀.₇₅Ge₀.₂₅ under Si (started beside Si180)", "note": "In HSE06 these two charges are never the lowest together.", "HSE06": 0.7, "HISS": 0.94, "TASK": 0.52, "r²SCAN": 0.4}], "agreement": {"margin": 0.05, "HISS against HSE06": {"on_each_member's_sign": {"agree": 6, "disagree": 0}, "on_each_pair's_order": {"agree": 1, "disagree": 0, "too_close_to_tell": 14}, "mean_difference": 0.237, "mean_absolute_difference_as_percent_of_the_mean_size": 33.1, "mean_absolute_difference_in_changes_between_members_as_percent_of_their_mean_size": null}, "TASK against HSE06": {"on_each_member's_sign": {"agree": 6, "disagree": 0}, "on_each_pair's_order": {"agree": 1, "disagree": 0, "too_close_to_tell": 14}, "mean_difference": -0.173, "mean_absolute_difference_as_percent_of_the_mean_size": 24.2, "mean_absolute_difference_in_changes_between_members_as_percent_of_their_mean_size": null}, "r²SCAN against HSE06": {"on_each_member's_sign": {"agree": 6, "disagree": 0}, "on_each_pair's_order": {"agree": 1, "disagree": 0, "too_close_to_tell": 14}, "mean_difference": -0.297, "mean_absolute_difference_as_percent_of_the_mean_size": 41.5, "mean_absolute_difference_in_changes_between_members_as_percent_of_their_mean_size": null}}}, {"quantity": "the formation energy of charge +1, in eV, with atoms exchanged with their elements and the Fermi level at the valence edge of Si₀.₇₅Ge₀.₂₅", "methods_and_checks": ["Plane-wave PAW DFT, with waves that fade out about a cutoff of 510 eV and end at 561, the one k-point (¼, ¼, ¼) and 0.01 eV of Gaussian smearing. The meta-GGA r²SCAN and the screened hybrid HSE06 each relaxed all the atoms, at a fixed lattice. Each cell is a periodic stack of 200 to 350 atoms or so, and a charge's images are corrected for in a model of layered dielectrics. Each charge has the lowest form that a search found near that site with the charge kept at the defect. Where a level lies outside the stack's gap, one of its charges is only metastable, and may lie several eV over a form that gives its carrier to the bands. A layer's band edges are calculated apart, in the same functional on a k-mesh, and lined up by the potential at its inner atoms. They are the bulk material's, and lack a thin layer's confinement, though a monolayer's are those of the lone sheet. A crystal's have r²SCAN's shift from spin–orbit coupling, which nothing else has, and a glass's lie in the tails of its bands. Against 10 measured levels of dangling bonds at Si and SiC under SiO₂, HSE06 was 0.58 eV off on average (28% of the gap). That failed our check, as it did no better between like cases than predicting no change. On Si its +1/0 levels were on average 0.31 eV too low (28%), and its 0/−1 levels 0.13 eV too high (12%). On SiC those of a C adatom over a second-layer C, which may not be the measured centre, were 2.01 eV too high (62%). Against 46 measured levels of main-group defects in bulk crystals, placed in the middle of such stacks' channels, HSE06 gave a value for 43, and was 0.13 eV off on average (7% of the gap). That missed our marks, but beat predicting no change between like cases. Against 24 measured levels of transition metals placed likewise, HSE06 was 0.18 eV off on average (13% of the gap). That passed our check. Against 7 measured valence offsets of heterojunctions, HSE06 was 0.12 eV off on average (23% of their size). That missed our marks, but beat predicting no change between like cases. HSE06's isotropic hyperfine couplings were a median of 22% from 9 measured ones. That missed our marks, but beat predicting no change between like cases."], "members": [{"member": "8.2 Å into the Si₀.₇₅Ge₀.₂₅ from interface 1, the (001) interface of Si₀.₇₅Ge₀.₂₅ under Si (started beside Si66)", "HSE06": 1.0, "HISS": 0.84, "r²SCAN": 1.19}, {"member": "4.1 Å into the Si₀.₇₅Ge₀.₂₅ from interface 1, the (001) interface of Si₀.₇₅Ge₀.₂₅ under Si (started beside Si97)", "HSE06": 1.01, "HISS": 0.85, "r²SCAN": 1.2}, {"member": "2.7 Å into the Si₀.₇₅Ge₀.₂₅ from interface 1, the (001) interface of Si₀.₇₅Ge₀.₂₅ under Si (started beside Si117)", "HSE06": 1.02, "HISS": 0.86, "r²SCAN": 1.21}, {"member": "1.3 Å into the Si from interface 1, the (001) interface of Si₀.₇₅Ge₀.₂₅ under Si (started beside Si125)", "HSE06": 1.01, "HISS": 0.85, "r²SCAN": 1.2}, {"member": "4.0 Å into the Si from interface 1, the (001) interface of Si₀.₇₅Ge₀.₂₅ under Si (started beside Si145)", "HSE06": 1.03, "HISS": 0.87, "r²SCAN": 1.22}, {"member": "5.4 Å into the Si from interface 1, the (001) interface of Si₀.₇₅Ge₀.₂₅ under Si (started beside Si180)", "HSE06": 1.04, "HISS": 0.88, "r²SCAN": 1.23}], "agreement": {"margin": 0.05, "all methods": {"on_each_member's_sign": {"agree": 6, "disagree": 0}, "on_each_pair's_order": {"agree": 0, "disagree": 0, "too_close_to_tell": 15}}, "HISS against HSE06": {"on_each_member's_sign": {"agree": 6, "disagree": 0}, "on_each_pair's_order": {"agree": 0, "disagree": 0, "too_close_to_tell": 15}, "mean_difference": -0.16, "mean_absolute_difference_as_percent_of_the_mean_size": 15.7, "mean_absolute_difference_in_changes_between_members_as_percent_of_their_mean_size": null}, "r²SCAN against HSE06": {"on_each_member's_sign": {"agree": 6, "disagree": 0}, "on_each_pair's_order": {"agree": 0, "disagree": 0, "too_close_to_tell": 15}, "mean_difference": 0.19, "mean_absolute_difference_as_percent_of_the_mean_size": 18.7, "mean_absolute_difference_in_changes_between_members_as_percent_of_their_mean_size": null}}}]}